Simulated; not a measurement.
{"material": "amorphous Ge₃₀Te₃₈Se₃₂", "family": "selector and phase-change alloys", "design": {"base": "Se", "second": "Te", "second_percent": 38, "third": "Ge", "third_percent": 30, "fourth": null, "fourth_percent": 0}, "nominal_atomic_percent": {"Ge": 30.0, "Se": 32.0, "Te": 38.0}, "method": "One cell of this glass, which learned potentials quenched from the melt and DFT then relaxed. One cell's values scatter about the glass's. The melts were cooled under a load, which was chosen to bring six trial glasses near their measured densities. So fast a quench leaves more disorder than a real glass has, and the composition may really crystallise or unmix. VASP then calculated the cells in r²SCAN+rVV10 at one k-point, without spin. A learned potential proposes how the ions follow a strain or a field, and directions in which it slides are pinned. That can leave one cell's modulus a fifth too high. The moduli are Voigt's averages, an upper bound. Neighbours are counted within 0.4 Å of the sum of their covalent radii but not across four-membered rings, and their means are over the atoms. The mean bond length averages each kind of bond's median. The formation energy is from the elements' crystals and molecules, with no correction. The electrons' responses are plain r²SCAN's. The spectrum is of independent electrons on a finer mesh, with the empty bands raised by HSE06's shift. Tauc's line is fitted where α is 100,000 to 400,000 per cm. The index is at 1550 nm, from that spectrum alone. The index leaves out the defects' absorption, below the Tauc gap or under 0.25 eV in r²SCAN. A nearly gapless cell's index can be a fifth from the others'.", "check_against_measurements": {"summary": "Against measurements on chalcogenide films and glasses, this method's mean error, and its root-mean-square error in a change, were: density 3% low and 4% (32 cases, and 1 with no value); Young's modulus 14% low and 20% (32 cases); index 7% high and 11% (18 cases); dielectric constant κ 4% high and 24% (8 cases, and 2 with no value); Tauc gap 22% low and 29% (27 cases). Over amorphous materials of all sorts, they were 1% high and 2% for 50 bond lengths, and 1% high and 13% for 53 coordination numbers. Between like materials the Tauc gap did no better than predicting no change. There were too few cases to judge dielectric constant κ. No formation energy or thermal conductivity was compared.", "properties": {"density": {"bar": "met", "least_change_taken_as_resolved": "10%"}, "Young's modulus": {"bar": "missed, with an error in a change of 20%, against a bar of 13% and 44% for predicting no change", "least_change_taken_as_resolved": "22%"}, "refractive index": {"bar": "missed, with an error in a change of 11%, against a bar of 3.5% and 22% for predicting no change", "least_change_taken_as_resolved": "13%"}, "mean bond length": {"bar": "missed, with an error in a change of 2.7% among films, against a bar of 2% and 22% for predicting no change", "least_change_taken_as_resolved": "4%"}, "mean coordination number": {"bar": "missed, with an error in a change of 13% (15% among films), against a bar of 10% and 69% for predicting no change", "least_change_taken_as_resolved": "17%"}}, "failed": {"Tauc gap, between like materials": "an error in a change of 29%, against a bar of 9% and 24% for predicting no change"}}, "atoms_in_the_cell": {"Ge": 30, "Se": 32, "Te": 38}, "density_g_per_cm3": 4.862, "youngs_modulus_gpa": 18.871, "mean_coordination": 2.64, "mean_bond_length_angstrom": 2.533, "formation_energy_ev_per_atom": -0.054, "static_dielectric_constant": 15.069, "refractive_index": 3.349, "tauc_gap_ev": 0.84, "bulk_modulus_gpa": 15.273, "shear_modulus_gpa": 7.291, "electronic_dielectric_constant": 10.344, "hse06_gap_between_levels_at_gamma_ev": 0.981, "failures": [], "structure_from_the_learned_potential": {"cubic_cell_side_angstrom": 14.712, "positions_angstrom": {"Ge": [[1.18, 13.21, 8.869], [2.953, 4.942, 3.962], [8.053, 7.995, 8.912], [9.15, 14.405, 11.08], [5.88, 3.84, 11.613], [0.773, 9.679, 0.706], [4.541, 0.494, 8.707], [12.706, 14.401, 10.185], [11.83, 10.044, 5.203], [9.985, 13.158, 3.751], [3.873, 14.608, 13.972], [5.288, 10.457, 14.192], [13.302, 4.564, 14.679], [1.146, 6.194, 7.272], [10.651, 6.5, 1.06], [9.645, 9.852, 1.936], [0.412, 1.489, 0.386], [7.109, 0.997, 13.914], [1.151, 2.796, 5.104], [2.57, 9.804, 3.386], [3.513, 12.652, 5.658], [9.465, 10.695, 7.77], [7.802, 4.607, 14.599], [1.343, 11.3, 12.216], [2.312, 4.278, 10.599], [12.007, 10.851, 1.95], [7.08, 13.509, 6.262], [7.153, 10.926, 11.054], [1.783, 0.258, 2.795], [6.159, 6.261, 2.944]], "Se": [[2.585, 14.343, 7.157], [8.129, 9.018, 6.753], [9.048, 13.002, 7.523], [6.005, 14.039, 0.445], [2.343, 2.208, 1.578], [9.2, 9.837, 10.136], [7.071, 13.283, 10.667], [5.538, 11.735, 6.49], [6.522, 2.786, 0.7], [7.714, 13.96, 3.962], [13.295, 11.391, 3.931], [14.137, 7.781, 7.009], [2.313, 11.3, 1.54], [11.395, 14.445, 5.105], [13.754, 13.96, 8.084], [0.578, 4.659, 3.735], [11.828, 10.584, 7.534], [10.976, 12.861, 10.862], [0.571, 13.896, 1.016], [13.481, 10.823, 0.042], [9.607, 10.803, 4.365], [7.545, 10.465, 13.332], [0.172, 0.721, 4.498], [9.902, 4.235, 0.913], [3.989, 5.025, 12.307], [3.507, 2.77, 4.83], [9.363, 0.582, 13.322], [11.762, 4.677, 12.828], [8.087, 4.416, 12.277], [4.006, 5.445, 1.959], [12.955, 6.322, 1.52], [6.273, 0.903, 6.985]], "Te": [[0.816, 8.023, 2.695], [12.018, 4.053, 7.038], [0.669, 2.482, 12.681], [10.227, 8.084, 13.683], [9.694, 6.007, 9.197], [1.32, 10.716, 9.542], [5.662, 7.398, 9.65], [4.988, 10.081, 9.906], [1.068, 4.865, 14.022], [4.051, 13.88, 3.447], [12.766, 2.28, 1.102], [9.681, 7.44, 3.271], [13.06, 6.037, 11.147], [12.245, 7.46, 5.044], [4.3, 8.047, 13.981], [9.92, 1.796, 4.322], [6.138, 11.047, 1.92], [2.028, 6.811, 9.652], [7.059, 7.024, 0.422], [6.652, 5.156, 6.025], [1.958, 0.039, 10.823], [3.35, 6.658, 5.864], [6.438, 4.101, 9.106], [1.652, 8.7, 13.099], [1.825, 10.72, 5.73], [14.331, 13.983, 12.162], [9.5, 1.58, 9.291], [3.835, 3.258, 8.49], [5.495, 1.229, 11.87], [7.157, 3.743, 3.715], [11.868, 2.1, 10.575], [9.503, 5.48, 6.507], [5.099, 9.086, 3.512], [0.432, 3.548, 7.54], [3.952, 12.174, 12.644], [12.776, 8.394, 12.671], [10.716, 13.11, 1.29], [12.037, 3.546, 4.312]]}}, "structure_relaxed_by_dft": {"cubic_cell_side_angstrom": 14.832, "positions_angstrom": {"Ge": [[1.159, 13.4, 8.998], [2.929, 5.065, 4.026], [8.166, 7.977, 8.872], [9.236, 14.584, 11.135], [6.07, 3.893, 11.552], [0.691, 9.849, 0.769], [4.725, 0.094, 8.855], [12.754, 14.625, 10.135], [12.066, 10.071, 5.219], [10.01, 13.218, 3.793], [4.132, 14.769, 14.125], [5.434, 10.549, 14.23], [13.452, 4.64, 0.01], [1.057, 6.179, 7.465], [10.717, 6.537, 1.131], [9.766, 9.884, 2.032], [0.51, 1.576, 0.438], [7.299, 1.071, 13.938], [1.152, 2.85, 5.16], [2.615, 9.907, 3.384], [3.486, 12.774, 5.71], [9.608, 10.73, 7.743], [7.915, 4.66, 14.67], [1.426, 11.601, 12.444], [2.458, 4.16, 10.808], [12.085, 11.05, 1.964], [7.104, 13.534, 6.285], [7.394, 10.968, 11.1], [1.82, 0.299, 2.85], [6.342, 6.316, 3.166]], "Se": [[2.6, 14.432, 7.271], [8.36, 8.988, 6.712], [8.983, 13.008, 7.643], [6.33, 14.104, 0.294], [2.442, 2.263, 1.691], [9.374, 9.863, 10.098], [7.185, 13.352, 10.921], [5.505, 11.799, 6.477], [6.702, 2.785, 0.657], [7.758, 14.059, 4.027], [13.433, 11.594, 3.9], [14.046, 7.677, 7.663], [2.308, 11.422, 1.556], [11.504, 14.396, 5.176], [13.888, 14.103, 8.094], [0.578, 4.653, 3.711], [11.942, 10.879, 7.563], [11.051, 13.06, 10.793], [0.606, 14.088, 1.056], [13.559, 11.004, 0.028], [9.768, 10.876, 4.407], [7.691, 10.403, 13.371], [0.207, 0.747, 4.55], [9.96, 4.269, 0.997], [4.182, 4.971, 12.423], [3.533, 2.983, 5.064], [9.567, 0.796, 13.29], [11.985, 4.625, 12.943], [8.215, 4.543, 12.323], [4.189, 5.525, 2.12], [13.044, 6.411, 1.534], [6.293, 0.788, 7.057]], "Te": [[0.808, 8.145, 2.746], [11.905, 4.557, 6.801], [0.88, 2.634, 12.863], [10.217, 7.999, 13.792], [9.382, 5.729, 9.143], [1.365, 10.947, 9.777], [5.74, 7.532, 9.627], [5.23, 10.245, 9.903], [1.133, 4.951, 14.334], [4.064, 14.028, 3.538], [12.944, 2.32, 1.128], [9.87, 7.495, 3.39], [13.088, 6.117, 11.247], [12.322, 7.306, 5.691], [4.287, 8.203, 14.003], [10.172, 1.705, 4.547], [6.166, 11.181, 1.873], [2.272, 6.628, 9.732], [7.055, 6.98, 0.474], [6.016, 5.243, 5.899], [1.805, 0.191, 10.937], [2.959, 6.982, 5.806], [6.341, 4.177, 8.955], [1.645, 8.949, 13.255], [1.78, 10.876, 5.697], [14.312, 14.098, 12.156], [9.342, 1.519, 9.201], [3.861, 2.854, 8.763], [5.678, 1.268, 11.887], [7.353, 3.821, 3.924], [11.773, 2.202, 10.237], [9.064, 4.994, 6.386], [5.156, 9.15, 3.38], [0.324, 3.613, 7.527], [4.064, 12.322, 12.765], [12.694, 8.453, 12.749], [10.666, 13.274, 1.317], [12.24, 3.462, 4.241]]}}, "run_times": ["melt and quench on a learned NEP in LAMMPS, and an anneal on PET-MAD-S 1.6, 6 runs (100 atoms): 815 to 905 s each on 4 vCPUs (AMD EPYC).", "r²SCAN+rVV10 relaxation in VASP, 6 runs (100 atoms): 777 to 1,235 s each on 16 vCPUs (AMD EPYC).", "r²SCAN response to a field in VASP, 4 runs (100 atoms): 1,631 to 3,390 s each on 16 vCPUs (AMD EPYC, Intel Xeon).", "r²SCAN+rVV10 force constants in VASP, 4 runs (100 atoms): 535 to 868 s each on 16 vCPUs (AMD EPYC, Intel Xeon).", "r²SCAN+rVV10 elastic constants in VASP, 6 runs (100 atoms): 760 to 1,572 s each on 16 vCPUs (AMD EPYC, Intel Xeon).", "HSE06 levels in VASP, 4 runs (100 atoms): 159 to 241 s each on 16 vCPUs (AMD EPYC, Intel Xeon).", "r²SCAN optical spectrum in VASP, 4 runs (100 atoms): 416 to 957 s each on 16 vCPUs (AMD EPYC)."]}